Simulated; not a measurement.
{"material": "amorphous SiO₂/largely crystalline HfO₂ with an oxide layer of 50% Gd and 50% La", "family": "dipole layers between amorphous silica and largely crystalline hafnia", "design": {"dopant": "La", "codopant": "Gd", "share": 50}, "added_cations_1e14_per_cm2": {"Gd": 3.63, "La": 3.63}, "method": "Learned potentials made this structure. NEP89 quenched the two films, and PET-MAD relaxed them, and then, with every mass set to 25 u, melted the middle of the stack at 5000 K, held it at 3200 K for 4.5 ps, cooled it to 1400 K in 9 ps and then to 100 K, and relaxed it. r²SCAN in VASP at 420 eV (PAW, Γ point, dipole correction) then relaxed it for up to 12 steps, towards 0.12 eV/Å. Atoms tagged 0 stayed where the potentials put them, and those tagged 2 moved as one body. A threshold shift is the vacuum step of a blank, which is the same stack with a layer of HfO₂, less this stack's. The learned potential is poor for open 4f shells, so it melted Y in place of Gd, and only the DFT relaxation tells the two apart. There Gd is trivalent, with its 4f electrons held in the core, so their levels are left out of the gap. Our DFT code has no PAW file of Eu, Gd or Yb with 4f in the core, so VASP calculated these cells. The undoped ones are our DFT code's.", "check_against_measurements": "This method missed its check: for six elements, differences between mean shifts were 0.32 V off, where 0.25 was allowed and predicting no change gives 0.44. That supports a large change's direction, and not its size. The other quantities are unchecked. Measured with Gd alone, in other stacks: about −0.35 V from a cap of unknown dose, though +0.11 V without the gate's silicon overlayer (Caraveo-Frescas et al., Applied Physics Letters, 2012).", "limits": "There is no silicon channel, gate metal or fixed charge, and the layer was put at the interface by hand. The potentials have no explicit long-range electrostatics. PET-MAD's energies favour large dipoles more than r²SCAN's do, so it probably exaggerates differences between layers. The slab's free faces can set its gap. The melt's height is fixed by an assumed volume for each oxide, which the added thickness mostly repeats.", "note": "This is one small glass. Its step scatters from glass to glass by 0.6 to 1.2 V, depending on the layer, so only the mean of many is a prediction. A state's shares are of its weight inside VASP's PAW spheres, and another division would give other shares.", "zero_of_the_shifts": "The blank only adds HfO₂ to HfO₂, which should shift nothing, yet its vacuum step lies 0.26 ± 0.05 V from that of the stack with no layer, for an unknown cause. So the zero of these shifts is unsure by about that much, and those from the blank were mostly more negative than the measured ones.", "threshold_shift_of_all_cells_V": {"mean": -0.617, "standard_error": 0.077, "cells": 128, "mean_from_the_stack_with_no_layer": -0.352}, "r2SCAN": {"vacuum_step_hafnia_less_silica_eV": -1.52, "slab_gap_eV": 4.159, "highest_filled_state_shares": {"O": 0.9, "Si": 0.0, "Hf": 0.02, "La": 0.05, "Gd": 0.02}, "lowest_empty_state_shares": {"O": 0.14, "Si": 0.0, "Hf": 0.86, "La": 0.0, "Gd": 0.0}, "threshold_shift_V": -0.408, "largest_force_left_eV_per_angstrom": 0.293, "dopants": {"Gd": {"effective_coordination_number": 5.1, "oxygen_bond_angstrom": 2.268, "share_of_its_oxygens_on_Si": 0.27, "share_of_its_oxygens_on_Hf": 0.73}, "La": {"effective_coordination_number": 5.0, "oxygen_bond_angstrom": 2.383, "share_of_its_oxygens_on_Si": 0.59, "share_of_its_oxygens_on_Hf": 0.47}}, "Si_O_Si_bridges": 40, "oxygens_on_one_Si": 16, "O_O_bonds": 0}, "structure_from_the_learned_potentials": {"cell_angstrom": [10.5, 10.5, 29.0], "elements": "O O O O Si O O Si Si Si O O Si O O O O Si Si O O O O O Si Si O Si O O O O O Si Si Si O Si Si Si Si O O O O O O Si O O O O O O O O O O Si Si Si O O Si O O Si O O O Si O O O O O Hf O O Hf O O O O Hf O O O O O O O Hf O Hf O Hf O O Hf O O Hf Hf Hf Hf O Hf Hf O O Hf O O Hf O O O O O O Hf Hf O Hf O O O O O Hf Hf Hf O O Hf O Hf O O Hf O O O O O La O O O O La O La Gd Gd O Gd Gd O La O O O", "tags": "10110100000110001001000101100101011111111000110110010101111011101001000121111222212212211111221112221112111221121212212121112112121222221221122211111111111111111111", "positions_angstrom": [[3.83, 7.804, 10.457], [8.428, 9.501, 7.336], [1.167, 2.515, 9.585], [1.328, 5.979, 10.88], [6.46, 1.243, 5.86], [5.114, 7.072, 15.804], [7.334, 5.438, 5.577], [0.918, 10.482, 6.374], [5.293, 10.36, 8.104], [8.407, 6.592, 6.035], [3.147, 2.494, 5.943], [1.997, 5.343, 13.491], [7.192, 8.371, 11.238], [2.041, 4.934, 5.913], [6.105, 4.55, 7.826], [6.341, 0.931, 7.452], [4.788, 10.137, 9.667], [0.314, 2.493, 8.187], [7.405, 8.448, 8.032], [2.096, 9.739, 9.852], [0.814, 1.424, 7.096], [8.409, 8.034, 5.204], [5.873, 8.886, 7.643], [4.679, 5.28, 9.954], [0.693, 5.272, 6.781], [3.554, 9.399, 10.466], [5.114, 1.59, 11.704], [3.574, 0.929, 5.988], [9.287, 2.164, 8.58], [5.31, 2.71, 9.469], [3.861, 0.274, 7.464], [3.389, 9.84, 12.071], [2.281, 0.068, 5.476], [0.657, 9.397, 9.176], [2.235, 0.206, 12.939], [0.933, 5.29, 12.317], [6.268, 7.0, 10.958], [0.473, 6.364, 9.505], [8.978, 1.21, 9.865], [6.178, 5.894, 15.512], [0.028, 10.388, 14.825], [7.872, 6.982, 7.527], [10.147, 10.115, 5.425], [5.003, 0.852, 5.19], [6.455, 9.474, 12.085], [0.173, 7.948, 9.653], [0.218, 3.897, 7.445], [6.229, 2.188, 10.728], [1.602, 1.216, 11.85], [9.927, 5.966, 6.01], [1.153, 6.205, 8.008], [4.37, 5.946, 12.422], [7.592, 0.254, 5.199], [8.402, 7.69, 12.109], [3.555, 4.084, 7.953], [7.388, 1.13, 10.156], [0.772, 3.677, 12.012], [6.948, 3.47, 11.407], [0.702, 2.329, 11.14], [6.264, 4.364, 6.195], [4.683, 6.529, 11.006], [9.966, 10.416, 9.662], [9.633, 5.491, 9.601], [4.898, 4.13, 8.867], [9.617, 1.955, 11.183], [6.743, 2.852, 5.745], [3.355, 4.049, 6.328], [9.933, 5.713, 12.916], [0.94, 9.397, 7.578], [4.732, 4.597, 5.639], [8.635, 9.6, 5.727], [7.607, 8.632, 9.652], [4.899, 9.52, 21.995], [1.055, 4.22, 19.715], [3.512, 7.748, 20.082], [3.619, 2.589, 18.205], [10.18, 4.206, 18.142], [7.668, 0.774, 23.754], [2.37, 9.519, 21.789], [1.128, 2.521, 23.377], [7.668, 7.776, 23.766], [0.917, 5.901, 17.904], [7.668, 4.269, 23.761], [5.224, 4.275, 23.803], [5.988, 2.854, 15.914], [5.224, 7.769, 23.806], [4.903, 2.523, 21.99], [8.465, 7.776, 20.071], [8.904, 0.785, 20.11], [8.883, 4.225, 20.13], [1.055, 7.996, 19.265], [3.42, 9.754, 18.018], [6.373, 2.521, 23.383], [10.146, 9.52, 21.998], [4.973, 4.432, 18.613], [0.529, 10.478, 16.412], [7.532, 2.534, 19.675], [5.226, 0.773, 23.806], [7.619, 6.029, 21.806], [6.371, 9.52, 23.387], [7.664, 6.574, 15.12], [6.098, 9.437, 18.369], [10.146, 0.833, 18.2], [1.123, 6.021, 23.379], [2.205, 2.514, 19.623], [2.338, 9.47, 19.692], [5.912, 6.399, 18.918], [3.785, 7.771, 22.274], [6.367, 6.022, 23.387], [3.445, 3.582, 15.425], [7.866, 2.567, 15.795], [9.032, 7.773, 22.288], [4.846, 1.085, 16.406], [7.618, 9.522, 21.802], [7.641, 5.898, 19.71], [4.902, 6.023, 21.987], [10.48, 4.275, 23.808], [0.044, 7.16, 15.529], [2.421, 7.774, 23.753], [9.006, 9.631, 18.099], [10.148, 6.024, 21.994], [2.165, 6.052, 19.554], [7.655, 9.663, 19.64], [3.601, 0.795, 20.135], [3.788, 4.272, 22.271], [3.461, 5.85, 17.992], [1.055, 2.414, 17.831], [2.374, 2.524, 21.789], [6.368, 4.209, 20.018], [2.421, 4.268, 23.746], [4.95, 0.755, 18.465], [3.79, 0.771, 22.272], [9.036, 4.273, 22.286], [10.481, 0.772, 23.806], [10.15, 2.525, 21.994], [1.126, 9.519, 23.378], [8.8, 5.795, 18.05], [9.038, 0.772, 22.283], [2.421, 0.769, 23.742], [6.394, 0.843, 19.928], [9.158, 7.438, 14.159], [2.372, 6.028, 21.793], [10.479, 7.769, 23.81], [7.623, 2.527, 21.8], [8.978, 2.476, 18.195], [3.545, 4.337, 20.142], [9.283, 3.346, 14.422], [0.055, 4.183, 16.095], [1.182, 9.777, 13.75], [6.027, 4.822, 16.809], [9.255, 9.393, 14.591], [4.279, 3.769, 13.144], [10.414, 1.433, 14.381], [8.104, 5.383, 11.135], [2.691, 1.734, 16.193], [5.276, 0.261, 13.365], [1.074, 0.608, 19.583], [9.999, 7.621, 17.686], [4.705, 7.822, 17.847], [3.154, 0.976, 14.016], [2.003, 5.522, 15.809], [5.783, 2.144, 14.085], [6.019, 4.7, 14.406], [6.109, 2.589, 18.11]]}, "structure_after_r2SCAN": {"cell_angstrom": [10.5, 10.5, 29.0], "elements": "O O O O Si O O Si Si Si O O Si O O O O Si Si O O O O O Si Si O Si O O O O O Si Si Si O Si Si Si Si O O O O O O Si O O O O O O O O O O Si Si Si O O Si O O Si O O O Si O O O O O Hf O O Hf O O O O Hf O O O O O O O Hf O Hf O Hf O O Hf O O Hf Hf Hf Hf O Hf Hf O O Hf O O Hf O O O O O O Hf Hf O Hf O O O O O Hf Hf Hf O O Hf O Hf O O Hf O O O O O La O O O O La O La Gd Gd O Gd Gd O La O O O", "tags": "10110100000110001001000101100101011111111000110110010101111011101001000121111222212212211111221112221112111221121212212121112112121222221221122211111111111111111111", "positions_angstrom": [[4.052, 7.803, 10.387], [8.428, 9.501, 7.336], [1.188, 2.504, 9.56], [1.615, 5.872, 10.75], [6.46, 1.243, 5.86], [5.699, 6.993, 15.415], [7.334, 5.438, 5.577], [0.918, 10.482, 6.374], [5.293, 10.36, 8.104], [8.407, 6.592, 6.035], [3.147, 2.494, 5.943], [2.325, 4.896, 13.279], [7.388, 8.29, 11.22], [2.041, 4.934, 5.913], [6.105, 4.55, 7.826], [6.341, 0.931, 7.452], [4.875, 10.189, 9.661], [0.314, 2.493, 8.187], [7.405, 8.448, 8.032], [2.203, 9.69, 9.842], [0.814, 1.424, 7.096], [8.409, 8.034, 5.204], [5.873, 8.886, 7.643], [4.708, 5.195, 10.067], [0.693, 5.272, 6.781], [3.686, 9.379, 10.423], [5.228, 1.591, 11.642], [3.574, 0.929, 5.988], [9.287, 2.164, 8.58], [5.247, 2.639, 9.36], [3.861, 0.274, 7.464], [3.634, 9.867, 11.992], [2.281, 0.068, 5.476], [0.745, 9.355, 9.181], [2.565, 0.313, 12.815], [1.217, 5.192, 12.172], [6.489, 6.888, 10.949], [0.557, 6.331, 9.534], [9.026, 1.136, 9.824], [6.871, 5.912, 15.116], [0.554, 10.466, 14.733], [7.872, 6.982, 7.527], [10.147, 10.115, 5.425], [5.003, 0.852, 5.19], [6.615, 9.383, 12.053], [0.31, 7.918, 9.728], [0.218, 3.897, 7.445], [6.263, 2.145, 10.553], [1.848, 1.33, 11.781], [9.927, 5.966, 6.01], [1.153, 6.205, 8.008], [4.544, 6.111, 12.494], [7.592, 0.254, 5.199], [8.635, 7.705, 12.116], [3.555, 4.084, 7.953], [7.43, 1.076, 10.073], [0.58, 3.684, 11.896], [6.924, 3.514, 11.116], [0.742, 2.276, 11.109], [6.264, 4.364, 6.195], [4.864, 6.54, 11.016], [10.03, 10.362, 9.603], [9.72, 5.499, 9.788], [4.898, 4.13, 8.867], [9.699, 1.766, 11.186], [6.743, 2.852, 5.745], [3.355, 4.049, 6.328], [10.392, 5.871, 12.888], [0.94, 9.397, 7.578], [4.732, 4.597, 5.639], [8.635, 9.6, 5.727], [7.674, 8.628, 9.634], [5.867, 9.51, 21.684], [2.034, 4.256, 19.509], [4.467, 7.745, 19.784], [4.482, 2.577, 17.907], [11.16, 4.21, 17.984], [8.636, 0.763, 23.443], [3.338, 9.508, 21.477], [2.096, 2.51, 23.066], [8.636, 7.766, 23.455], [1.808, 5.925, 17.665], [8.635, 4.259, 23.45], [6.192, 4.264, 23.492], [6.667, 2.801, 15.601], [6.192, 7.758, 23.494], [5.871, 2.512, 21.678], [9.373, 7.752, 19.721], [9.801, 0.796, 19.835], [9.829, 4.216, 19.846], [1.991, 7.989, 19.015], [4.307, 9.746, 17.733], [7.341, 2.511, 23.072], [11.114, 9.509, 21.686], [5.874, 4.434, 18.294], [1.268, 10.61, 16.228], [8.419, 2.529, 19.356], [6.194, 0.762, 23.494], [8.587, 6.019, 21.494], [7.339, 9.51, 23.075], [8.348, 6.699, 15.086], [6.984, 9.431, 18.067], [11.005, 0.85, 18.048], [2.09, 6.011, 23.068], [3.157, 2.511, 19.388], [3.26, 9.463, 19.41], [6.859, 6.348, 18.518], [4.753, 7.76, 21.963], [7.335, 6.011, 23.075], [4.295, 3.692, 15.195], [8.534, 2.57, 15.473], [10.0, 7.762, 21.977], [5.586, 1.047, 16.055], [8.585, 9.512, 21.49], [8.552, 5.869, 19.404], [5.87, 6.012, 21.675], [11.448, 4.264, 23.497], [0.748, 7.186, 15.284], [3.389, 7.764, 23.441], [9.864, 9.664, 17.864], [11.116, 6.014, 21.682], [3.095, 6.076, 19.281], [8.527, 9.658, 19.344], [4.556, 0.79, 19.833], [4.756, 4.262, 21.96], [4.352, 5.827, 17.729], [1.894, 2.413, 17.758], [3.342, 2.513, 21.477], [7.304, 4.206, 19.683], [3.389, 4.257, 23.434], [5.826, 0.739, 18.137], [4.758, 0.761, 21.961], [10.004, 4.262, 21.975], [11.449, 0.762, 23.495], [11.118, 2.514, 21.683], [2.094, 9.508, 23.067], [9.699, 5.707, 17.76], [10.006, 0.762, 21.972], [3.389, 0.758, 23.431], [7.305, 0.843, 19.584], [9.743, 7.559, 14.024], [3.34, 6.017, 21.482], [11.447, 7.759, 23.499], [8.591, 2.516, 21.488], [9.852, 2.502, 17.889], [4.521, 4.304, 19.852], [10.128, 3.531, 14.453], [1.202, 4.078, 15.968], [1.598, 9.786, 13.618], [6.716, 4.781, 16.352], [9.775, 9.468, 14.638], [4.824, 3.803, 12.867], [10.945, 1.482, 14.225], [8.288, 5.262, 11.45], [3.333, 1.903, 15.985], [5.644, 0.295, 13.354], [2.004, 0.565, 19.361], [10.818, 7.617, 17.458], [5.58, 7.809, 17.503], [3.514, 1.095, 13.868], [2.866, 5.689, 15.475], [6.393, 2.227, 13.769], [6.926, 4.921, 13.816], [6.945, 2.58, 17.808]]}, "run_times": ["melt and quench of 2 cells with the learned potential PET-MAD, 64 runs (164 atoms): 2,233 to 5,214 s each on 4 vCPUs (AMD EPYC, Intel Xeon).", "r²SCAN relaxation in VASP, 128 runs (164 atoms): 1,324 to 6,794 s each on 16 vCPUs (AMD EPYC, Intel Xeon).", "HSE06 single point in VASP, 4 runs (164 atoms): 1,535 to 2,508 s each on 16 vCPUs (AMD EPYC)."]}